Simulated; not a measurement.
{"formula": "Ti3Te", "space_group": "Pm-3m", "property": "altermagnetism and spin splitting", "method": {"name": "r²SCAN", "program": "dft", "known_error": "Its classing of a given order agreed with a second analysis for all 137 antiferromagnets in our tests, so it is as sure as the calculated order and structure."}, "notes": ["In the calculated order, spins are opposed in half of the Ti–Ti pairs at 2.93 Å and in all at 4.14 Å. The real crystal's pattern can be another.", "The values leave out spin–orbit coupling."], "caution": "The crystal's structure or ground state is in some doubt; see the notes after the results.", "values": {"is_altermagnet": false, "largest_spin_moment_within_a_sphere_μB": 0.46}, "structure": {"cell": {"a": 4.138}, "sites": [["Ti", "3c", 0, 0.5, 0.5], ["Te", "1a", 0, 0, 0]], "relaxed_in": "r²SCAN", "starting_structure": "a calculated one from the Open Quantum Materials Database"}, "ground_state": {"method": "r²SCAN", "program": "dft", "energy_above_hull_meV_per_atom": 114, "magnetic_order": "antiferromagnetic"}, "notes_on_the_results": {"notes": ["It isn't an altermagnet, since a translation takes one spin's atoms to the other's, which makes the two spins' bands the same at every k-point. None of the orders that were searched is one.", "The remaining notes are on the crystal's structure and ground state.", "Another structure of this formula, one built by analogy with a form of Zr₃Te, in space group I-4, lies 89 meV per atom below the crystal.", "DFT often gives a metal weak moments that the real one lacks, so this one's may not be real."]}}